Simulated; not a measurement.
{"formula": "CaSc2Ag3", "space_group": "P4/mmm", "property": "orbital make-up of the electronic states", "method": {"name": "r²SCAN, with Löwdin's projections of the states", "program": "our DFT code", "known_error": "In our tests on 61 crystals, our DFT code and VASP agreed within 0.05 eV on a centre and 1 point on a share nine times in ten, but another choice of orbitals often changes a share by 10 to 60% of itself, and typically moves a centre by 0.1 eV, or by 0.3 for an early metal's d and 0.7 for a metal's p."}, "notes": ["Our DFT code projects the states on free atoms' orbitals, made orthogonal by Löwdin's method, and our own script averages over energy, so counts and shares are approximate.", "A shell's centre is the mean energy of the middle 80% of its filled states, over all its element's atoms, and its marks are the means around their 10% and 90% points. Its count includes its share of the bonds, so a formally empty shell has one too.", "Energies are from the Fermi level, and states are counted down to −12 eV, or −17 for Sc 3d. A shell may have gaps between its marks, so its centre is a mean and needn't be a level. Weight in a distant band can pull a mark far out, and the centre too.", "Densities of states are of both spins, and are converged to about 5%, except beside narrow peaks and in dips. Those at the Fermi level are averaged over about 0.1 eV, so beside a steep edge they take in its tail.", "The rest of the states lies in shells that aren't named, such as most elements' outer s, or in no orbital, as between the atoms. Most metals' empty p shells aren't projected on, so their neighbours' counts and shares take in part of that weight.", "The empty d shell of Ca is projected on for the shares, and not for the counts.", "The d shells of Ca and Sc are wide enough to take in part of the neighbours' states, so their weight in the filled states and at the Fermi level can be too high."], "values": {"filled_shells": {"Sc 3d": {"electrons_per_atom": 1.9, "centre_eV": -1.72, "lower_mark_eV": -5.4, "upper_mark_eV": -0.2}, "Ag 4d": {"electrons_per_atom": 9.8, "centre_eV": -5.26, "lower_mark_eV": -5.7, "upper_mark_eV": -4.7}}, "states_at_the_fermi_level_per_eV_per_atom": 0.71, "mean_states_per_eV_per_atom_in_ranges_from_the_fermi_level": {"−1.5 to 0 eV": 0.51, "−0.3 to 0 eV": 0.72, "0 to 0.3 eV": 0.76, "0 to 1.5 eV": 0.98}, "shares_at_the_fermi_level_percent": {"Sc 3d": 49, "Ca 3d": 13, "Ag 4d": 4, "the rest": 34}, "states_at_the_fermi_level_per_eV_per_atom_of_its_element": {"Ca 3d": 0.55, "Sc 3d": 1.05, "Ag 4d": 0.058}}, "structure": {"cell": {"a": 3.492, "c": 10.552}, "sites": [["Ca", "1a", 0, 0, 0], ["Sc", "2g", 0, 0, 0.3409], ["Ag", "1d", 0.5, 0.5, 0.5], ["Ag", "2h", 0.5, 0.5, 0.1973]], "relaxed_in": "r²SCAN", "starting_structure": "a calculated one from the Alexandria database"}, "ground_state": {"method": "r²SCAN", "program": "our DFT code", "energy_above_hull_meV_per_atom": 16, "magnetic_order": "none"}, "notes_on_the_results": {"notes": ["Within 1.5 eV of the Fermi level the density of states, per eV and atom and averaged over about 0.1 eV, is highest (1.58) at +1.40 eV. Within 1.5 eV of the Fermi level it is lowest (0.25) at −1.45 eV."]}, "run_times": {"this_property": ["Our DFT code, r²SCAN single point with density of states, 2 runs (6 atoms, 400 k-points, 2,527-point k-mesh for the density of states): 33 to 34 s each on 4 vCPUs (AMD EPYC).", "Of these, the runs added for the analysis of the shells (methods run: r²SCAN) used 2.2 vCPU-minutes.", "Of these, the runs added for the analysis of the Fermi level (methods run: r²SCAN) used 2.3 vCPU-minutes.", "A calculation may also rest on runs that weren't added for it."]}}